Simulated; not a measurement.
{"formula": "Sc2ZrNiCu2Ga3", "space_group": "Amm2", "property": "plasma frequency and Fermi velocity", "method": {"name": "r²SCAN", "program": "The DFT code and BoltzTraP2 26.3.1", "known_error": "In our tests on 28 metals, its plasma frequencies missed the measured ones by 13% in the median and were mostly too high, most of all in the magnets Fe and FeSn, at 1.7 and 2.6 times the measured."}, "notes": ["BoltzTraP2 interpolated the bands from 620 irreducible k-points. The sums over the Fermi surface are at 300 K, without spin–orbit coupling. The plasma frequency is Drude's, unscreened. All electrons are taken to have one mean free path λ, which isn't calculated. Correlations that make electrons heavier are left out."], "structure": {"cell": {"a": 3.534, "b": 11.886, "c": 6.814}, "sites": [["Sc", "4d", 0, 0.2009, 0], ["Zr", "2a", 0, 0, 0.3962], ["Ni", "2a", 0, 0, 0.7995], ["Cu", "4e", 0.5, 0.1674, 0.3], ["Ga", "2b", 0.5, 0, 0.0552], ["Ga", "4e", 0.5, 0.1277, 0.6724]], "relaxed_in": "r²SCAN", "starting_structure": "a calculated one from the Open Quantum Materials Database"}, "values": {"plasma_frequency_eV": 3.3, "rms_fermi_velocity_1e5_m_per_s": 3.84, "resistivity_times_mean_free_path_1e-16_ohm_m2": 18.0, "lowest_plasma_frequency_eV": 1.83, "highest_plasma_frequency_eV": 4.95, "resistivity_times_mean_free_path_along_best_axis_1e-16_ohm_m2": 8.17, "resistivity_times_mean_free_path_along_worst_axis_1e-16_ohm_m2": 57.6}, "ground_state": {"method": "r²SCAN", "program": "dft", "energy_above_hull_meV_per_atom": 32, "magnetic_order": "none"}, "notes_on_the_results": {"notes": ["The plasma frequency is 4.95 eV along a, 2.17 along b and 1.83 along c, with a root mean square of 3.30. On their own k-mesh, these sums have 0.45 states per eV and atom at the Fermi level.", "The resistivity times λ is 8.17 × 10⁻¹⁶ Ω m² along a, 37.0 along b and 57.6 along c, with a harmonic mean of 18.0."]}, "run_times": {"this_property": ["r²SCAN single point with band energies (9 atoms, 360 k-points, bands at 100 k-points): 29 s on 4 vCPUs (AMD EPYC).", "r²SCAN single point with band energies, 4 runs (9 atoms, 360 k-points): from 17 s (bands at 253 k-points) to 31 s (bands at 320 k-points) on 16 vCPUs (AMD EPYC), summing to 94 s.", "BoltzTraP2, band interpolation and Boltzmann transport, 3 runs (9 atoms): from 4 s (5 bands, 100 irreducible k-points) to 5 s (6 bands, 620 irreducible k-points) on 4 vCPUs (AMD EPYC), summing to 13 s.", "Together these used 28 vCPU-minutes."]}}